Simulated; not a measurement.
{"material": "amorphous SiO₂/largely crystalline HfO₂ with an oxide layer of 75% Sn and 25% Nd", "family": "dipole layers between amorphous silica and largely crystalline hafnia", "design": {"dopant": "Sn", "codopant": "Nd", "share": 25}, "added_cations_1e14_per_cm2": {"Nd": 1.81, "Sn": 5.44}, "method": "Learned potentials made this structure. NEP89 quenched the two films, and PET-MAD relaxed them, and then, with every mass set to 25 u, melted the middle of the stack at 5000 K, held it at 3200 K for 4.5 ps, cooled it to 1400 K in 9 ps and then to 100 K, and relaxed it. r²SCAN in our DFT code at 500 eV (PAW, Γ point, dipole correction) then relaxed it for up to 12 steps, towards 0.12 eV/Å. Atoms tagged 0 stayed where the potentials put them, and those tagged 2 moved as one body. The undoped stacks' and crystalline oxides' values were calculated beforehand in our DFT code, with the same PAW files. A threshold shift is the vacuum step of a blank, which is the same stack with a layer of HfO₂, less this stack's. The learned potential is poor for open 4f shells, so it melted La in place of Nd, and only the DFT relaxation tells the two apart. There Nd is trivalent, with its 4f electrons held in the core, so their levels are left out of the gap.", "check_against_measurements": "This method missed its check: for six elements, differences between mean shifts were 0.32 V off, where 0.25 was allowed and predicting no change gives 0.44. That supports a large change's direction, and not its size. The other quantities are unchecked. No measured shift was compared for Nd. No measured shift was compared for Sn.", "limits": "There is no silicon channel, gate metal or fixed charge, and the layer was put at the interface by hand. The potentials have no explicit long-range electrostatics. PET-MAD's energies favour large dipoles more than r²SCAN's do, so it probably exaggerates differences between layers. The slab's free faces can set its gap. The melt's height is fixed by an assumed volume for each oxide, which the added thickness mostly repeats.", "note": "This is one small glass. Its step scatters from glass to glass by 0.6 to 1.2 V, depending on the layer, so only the mean of many is a prediction. A state's shares are as our DFT code divides it among the atoms, and another division would give other shares.", "caution": "Some of these results are doubtful; see the notes after them.", "zero_of_the_shifts": "The blank only adds HfO₂ to HfO₂, which should shift nothing, yet its vacuum step lies 0.26 ± 0.05 V from that of the stack with no layer, for an unknown cause. So the zero of these shifts is unsure by about that much, and those from the blank were mostly more negative than the measured ones. This layer's mean shift is negative from the blank and positive from the stack with no layer, so the calculation doesn't show which way it moves a threshold.", "threshold_shift_of_all_cells_V": {"mean": -0.174, "standard_error": 0.07, "cells": 122, "mean_from_the_stack_with_no_layer": 0.072}, "r2SCAN": {"vacuum_step_hafnia_less_silica_eV": 0.033, "slab_gap_eV": 2.939, "highest_filled_state_shares": {"O": 0.97, "Si": 0.0, "Hf": 0.02, "Sn": 0.01, "Nd": 0.0}, "lowest_empty_state_shares": {"O": 0.59, "Si": 0.02, "Hf": 0.05, "Sn": 0.33, "Nd": 0.01}, "threshold_shift_V": -0.487, "largest_force_left_eV_per_angstrom": 0.788, "dopants": {"Nd": {"effective_coordination_number": 6.07, "oxygen_bond_angstrom": 2.461, "share_of_its_oxygens_on_Si": 0.38, "share_of_its_oxygens_on_Hf": 0.54}, "Sn": {"effective_coordination_number": 5.27, "oxygen_bond_angstrom": 2.052, "share_of_its_oxygens_on_Si": 0.25, "share_of_its_oxygens_on_Hf": 0.62}}, "Si_O_Si_bridges": 45, "oxygens_on_one_Si": 7, "O_O_bonds": 0}, "structure_from_the_learned_potentials": {"cell_angstrom": [10.5, 10.5, 30.0], "elements": "O O Si Si Si O O O Si O O Si O O Si O Si O Si Si O O O O O Si O Si O O O O Si O Si Si O O Si O O O O Si O O O O O O Si O O Si O O O O O O Si O Si O Si Si O O O Si Si O O O O O O O Hf O O Hf O Hf O Hf Hf O Hf O Hf Hf O O Hf O O O Hf O O O O O O Hf O O Hf O O Hf O O Hf O Hf O Hf O Hf Hf Hf O Hf O Hf O O O Hf O O O O O O O O O Hf O O Hf Sn O O O O O O Sn Nd O O O Sn Nd O O O Sn O Sn O O Sn", "tags": "11100011100110011011101000011110000000100010011110101111001111101011100022111121112122111221121122212221122111211111211112212211121212112211111211111111111111111111111", "positions_angstrom": [[3.356, 10.241, 10.271], [1.423, 9.119, 14.471], [1.099, 6.672, 11.374], [5.177, 0.056, 7.124], [10.236, 8.836, 7.51], [8.065, 0.122, 8.823], [3.77, 4.616, 13.553], [1.158, 1.406, 10.77], [4.923, 2.3, 11.107], [1.141, 4.42, 7.903], [4.697, 5.555, 5.943], [2.244, 4.324, 13.212], [5.783, 0.942, 10.955], [2.021, 5.082, 5.539], [1.091, 3.98, 6.337], [1.908, 7.946, 11.98], [5.28, 8.849, 12.858], [6.965, 6.523, 7.087], [9.045, 10.04, 9.968], [4.896, 4.825, 9.766], [1.294, 6.392, 9.785], [5.476, 10.496, 8.687], [8.181, 6.748, 9.499], [4.266, 1.364, 6.725], [8.49, 2.088, 7.094], [3.159, 6.142, 6.069], [2.283, 10.496, 5.753], [4.996, 10.204, 10.211], [1.506, 5.36, 12.233], [9.199, 0.756, 11.004], [5.295, 6.033, 10.784], [9.384, 10.019, 6.714], [2.674, 8.983, 6.267], [4.204, 9.258, 6.844], [2.622, 1.268, 6.737], [8.585, 3.684, 6.75], [8.774, 4.814, 7.931], [2.877, 6.382, 7.656], [2.476, 1.078, 9.892], [6.706, 0.15, 6.518], [2.934, 7.616, 5.385], [1.292, 8.655, 7.099], [3.742, 2.367, 17.143], [8.154, 0.487, 7.245], [1.854, 2.555, 6.159], [8.363, 8.898, 10.926], [3.28, 4.775, 9.599], [6.345, 9.775, 13.711], [6.204, 4.724, 13.041], [9.471, 7.399, 7.317], [5.094, 3.707, 13.658], [7.084, 4.106, 6.16], [7.605, 6.583, 12.007], [0.771, 2.051, 12.257], [5.641, 3.585, 10.509], [5.415, 7.264, 13.136], [10.009, 3.853, 5.904], [5.543, 4.683, 8.307], [3.783, 9.229, 13.401], [10.028, 6.937, 11.521], [8.57, 7.295, 10.959], [10.39, 0.37, 17.064], [2.408, 8.313, 13.496], [2.164, 1.002, 8.297], [6.09, 6.117, 12.219], [2.068, 5.464, 8.72], [0.332, 0.856, 13.237], [3.566, 2.222, 10.253], [4.912, 2.405, 12.709], [8.352, 6.4, 7.949], [6.032, 5.204, 6.833], [10.206, 9.215, 9.09], [9.317, 3.258, 22.97], [1.811, 10.118, 22.351], [7.971, 8.378, 17.839], [4.665, 3.734, 19.628], [5.48, 5.424, 16.507], [7.567, 0.603, 16.618], [3.254, 8.518, 22.8], [3.588, 8.302, 20.762], [7.481, 4.29, 20.938], [6.947, 10.103, 18.399], [9.895, 8.602, 24.615], [5.664, 3.529, 21.444], [1.842, 1.523, 24.276], [3.022, 1.482, 22.613], [3.718, 1.806, 19.174], [4.885, 5.628, 21.66], [6.777, 3.953, 16.288], [4.071, 3.3, 22.766], [8.628, 1.339, 22.766], [10.114, 10.189, 20.434], [2.039, 1.322, 15.531], [6.752, 4.674, 23.511], [5.814, 10.471, 21.796], [7.721, 7.442, 15.511], [9.708, 6.952, 22.729], [7.154, 7.665, 24.541], [5.879, 6.538, 23.59], [0.99, 8.924, 19.837], [9.822, 10.093, 22.475], [1.446, 3.474, 22.477], [1.922, 8.57, 24.43], [6.849, 1.865, 21.965], [2.601, 6.906, 14.286], [0.568, 6.844, 24.19], [1.665, 6.734, 22.491], [2.215, 1.755, 20.7], [5.613, 7.26, 20.585], [1.992, 3.301, 18.668], [1.834, 4.949, 24.499], [2.014, 3.139, 16.568], [10.03, 3.127, 12.714], [9.829, 3.218, 19.01], [8.423, 4.752, 19.229], [8.645, 0.451, 19.176], [8.661, 5.162, 22.731], [6.288, 9.276, 20.188], [0.809, 3.242, 20.493], [7.964, 5.483, 17.162], [0.138, 7.004, 20.475], [2.965, 5.094, 22.791], [0.454, 3.306, 24.171], [0.427, 8.092, 16.859], [8.324, 8.461, 23.136], [9.837, 1.341, 24.458], [2.747, 8.516, 18.926], [9.955, 5.045, 20.942], [4.489, 6.913, 18.786], [7.321, 10.255, 23.134], [3.187, 5.156, 18.979], [9.858, 5.132, 24.511], [9.007, 10.182, 14.472], [5.338, 8.31, 22.353], [7.313, 6.871, 22.06], [1.811, 6.677, 19.185], [3.883, 6.685, 23.851], [4.249, 10.442, 23.038], [5.392, 0.8, 18.443], [9.692, 6.339, 18.821], [6.262, 6.957, 17.414], [4.675, 1.469, 21.007], [2.36, 4.774, 20.749], [0.629, 10.191, 24.064], [7.443, 9.392, 15.455], [5.464, 3.047, 15.056], [9.183, 8.454, 20.763], [2.144, 2.858, 12.544], [2.484, 5.191, 16.963], [10.339, 5.937, 15.491], [5.408, 8.997, 11.218], [0.42, 0.163, 15.157], [8.24, 1.232, 12.891], [8.101, 3.525, 14.787], [10.006, 1.636, 21.175], [2.926, 0.008, 18.505], [1.83, 6.912, 16.097], [3.937, 0.095, 16.35], [10.381, 2.98, 16.331], [6.872, 6.33, 19.276], [1.515, 4.132, 14.656], [9.151, 1.817, 17.63], [3.084, 8.299, 16.905], [9.96, 4.128, 14.691], [5.808, 9.013, 16.764], [7.538, 3.089, 17.926], [9.264, 7.061, 16.901]]}, "structure_after_r2SCAN": {"cell_angstrom": [10.5, 10.5, 30.0], "elements": "O O Si Si Si O O O Si O O Si O O Si O Si O Si Si O O O O O Si O Si O O O O Si O Si Si O O Si O O O O Si O O O O O O Si O O Si O O O O O O Si O Si O Si Si O O O Si Si O O O O O O O Hf O O Hf O Hf O Hf Hf O Hf O Hf Hf O O Hf O O O Hf O O O O O O Hf O O Hf O O Hf O O Hf O Hf O Hf O Hf Hf Hf O Hf O Hf O O O Hf O O O O O O O O O Hf O O Hf Sn O O O O O O Sn Nd O O O Sn Nd O O O Sn O Sn O O Sn", "tags": "11100011100110011011101000011110000000100010011110101111001111101011100022111121112122111221121122212221122111211111211112212211121212112211111211111111111111111111111", "positions_angstrom": [[3.339, 9.982, 10.11], [1.051, 8.904, 13.986], [0.92, 6.583, 11.264], [5.177, 0.056, 7.124], [10.236, 8.836, 7.51], [8.065, 0.122, 8.823], [3.371, 4.245, 12.981], [1.036, 0.76, 10.716], [4.858, 2.103, 11.061], [1.141, 4.42, 7.903], [4.697, 5.555, 5.943], [1.79, 3.993, 12.856], [5.728, 0.739, 10.965], [2.021, 5.082, 5.539], [1.091, 3.98, 6.337], [1.965, 7.713, 11.756], [5.076, 8.726, 12.775], [6.965, 6.523, 7.087], [9.068, 10.07, 9.966], [4.846, 4.694, 9.747], [1.143, 6.332, 9.683], [5.476, 10.496, 8.687], [8.112, 6.812, 9.48], [4.266, 1.364, 6.725], [8.49, 2.088, 7.094], [3.159, 6.142, 6.069], [2.283, 10.496, 5.753], [4.962, 10.03, 10.153], [1.074, 5.222, 12.098], [9.259, 0.855, 10.984], [5.275, 5.887, 10.741], [9.384, 10.019, 6.714], [2.674, 8.983, 6.267], [4.204, 9.258, 6.844], [2.622, 1.268, 6.737], [8.585, 3.684, 6.75], [8.774, 4.814, 7.931], [2.877, 6.382, 7.656], [2.397, 0.803, 9.898], [6.706, 0.15, 6.518], [2.934, 7.616, 5.385], [1.292, 8.655, 7.099], [3.362, 2.119, 16.878], [8.154, 0.487, 7.245], [1.854, 2.555, 6.159], [8.274, 8.997, 10.931], [3.228, 4.705, 9.587], [6.112, 9.658, 13.62], [5.907, 4.666, 13.053], [9.471, 7.399, 7.317], [4.75, 3.596, 13.484], [7.084, 4.106, 6.16], [7.464, 6.605, 11.996], [0.122, 1.641, 11.929], [5.529, 3.376, 10.388], [5.181, 7.152, 13.086], [10.009, 3.853, 5.904], [5.543, 4.683, 8.307], [3.58, 9.122, 13.305], [9.915, 7.077, 11.464], [8.43, 7.366, 10.961], [10.012, 0.111, 16.948], [2.255, 8.122, 13.308], [2.164, 1.002, 8.297], [5.964, 6.049, 12.212], [2.068, 5.464, 8.72], [-0.167, 0.767, 13.283], [3.415, 1.975, 10.389], [4.956, 2.222, 12.651], [8.352, 6.4, 7.949], [6.032, 5.204, 6.833], [10.206, 9.215, 9.09], [8.844, 3.025, 22.663], [1.338, 9.886, 22.044], [7.698, 8.262, 17.389], [4.219, 3.527, 19.358], [5.007, 5.15, 16.39], [7.17, 0.426, 16.355], [2.781, 8.286, 22.493], [3.111, 7.998, 20.488], [7.017, 4.075, 20.634], [6.514, 9.904, 18.175], [9.423, 8.37, 24.308], [5.216, 3.3, 21.172], [1.369, 1.291, 23.969], [2.55, 1.25, 22.306], [3.291, 1.604, 18.901], [4.432, 5.399, 21.372], [6.303, 3.646, 16.126], [3.598, 3.068, 22.459], [8.156, 1.107, 22.459], [9.716, 9.959, 20.141], [1.669, 0.919, 15.392], [6.28, 4.442, 23.204], [5.342, 10.237, 21.516], [7.198, 7.097, 15.24], [9.235, 6.72, 22.422], [6.682, 7.433, 24.234], [5.406, 6.306, 23.283], [0.578, 8.689, 19.504], [9.349, 9.861, 22.168], [0.974, 3.242, 22.17], [1.45, 8.338, 24.123], [6.374, 1.637, 21.689], [2.438, 6.727, 14.118], [0.095, 6.612, 23.883], [1.192, 6.501, 22.184], [1.763, 1.527, 20.39], [5.163, 7.016, 20.299], [1.585, 3.058, 18.359], [1.361, 4.717, 24.192], [1.624, 2.825, 16.261], [9.42, 2.874, 12.495], [9.41, 2.995, 18.7], [7.996, 4.515, 18.95], [8.191, 0.234, 18.953], [8.189, 4.929, 22.424], [5.82, 9.039, 19.889], [0.369, 3.014, 20.179], [7.535, 5.182, 16.873], [-0.282, 6.773, 20.109], [2.492, 4.862, 22.484], [-0.019, 3.074, 23.864], [-0.062, 7.89, 16.23], [7.851, 8.229, 22.829], [9.365, 1.109, 24.151], [2.347, 8.286, 18.644], [9.477, 4.84, 20.6], [4.056, 6.7, 18.49], [6.848, 10.023, 22.827], [2.752, 4.924, 18.654], [9.385, 4.9, 24.204], [8.694, 9.778, 14.362], [4.866, 8.077, 22.046], [6.842, 6.65, 21.752], [1.366, 6.455, 18.76], [3.411, 6.453, 23.544], [3.777, 10.21, 22.731], [5.024, 0.632, 18.161], [9.285, 6.107, 18.43], [5.843, 6.703, 17.123], [4.22, 1.228, 20.717], [1.875, 4.591, 20.416], [0.157, 9.959, 23.757], [7.131, 9.082, 15.381], [4.879, 2.995, 14.936], [8.781, 8.214, 20.414], [1.435, 2.653, 12.054], [2.069, 4.926, 16.641], [9.914, 5.557, 15.169], [5.332, 8.801, 11.144], [0.074, -0.284, 15.058], [7.837, 0.942, 12.966], [7.666, 3.069, 14.661], [9.585, 1.408, 20.88], [2.608, -0.244, 18.27], [1.463, 6.66, 15.818], [3.626, -0.132, 16.179], [9.998, 2.655, 16.057], [6.491, 6.173, 18.975], [1.18, 3.762, 14.349], [8.723, 1.563, 17.37], [2.603, 8.13, 16.608], [9.554, 3.736, 14.394], [5.396, 8.78, 16.601], [7.086, 2.828, 17.761], [8.849, 6.734, 16.504]]}, "notes_on_the_results": {"known_limit": "Where our DFT code holds a lanthanide's 4f shell in the core, it uses pslibrary's PAW files with an added f projector. That projector was set by agreement with VASP, so a repeat in VASP isn't wholly independent. "}, "run_times": ["melt and quench of 2 cells with the learned potential PET-MAD, 64 runs (167 atoms): 2,183 to 5,127 s each on 4 vCPUs (AMD EPYC, Intel Xeon).", "r²SCAN relaxation in our DFT code, 128 runs (167 atoms): 126 to 1,354 s each on 16 vCPUs (AMD EPYC, Intel Xeon).", "HSE06 single point in our DFT code, 3 runs (167 atoms): 932 to 1,155 s each on 16 vCPUs (Intel Xeon)."]}